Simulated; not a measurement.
{"formula": "SrSnSi3O9", "space_group": "P-6c2", "property": "point defect", "of": {"defect": "Sn on Sr's site"}, "method": {"name": "r²SCAN supercell at one k-point, searched from several starting structures in PBEsol, corrected for its size, and set against HSE06's band edges", "program": "VASP 6.6.1, with our DFT code for the band edges and the permittivity, and pydefect 0.10.1 for the correction"}, "notes": ["Charges from +2 to −2 were calculated, in a supercell of 84 atoms whose images lie 9.9 Å apart. There, at one mean-value k-point, away from Γ, VASP relaxed 19 defect structures with PBEsol, and then, with r²SCAN, the best at each charge that the defect held. A relaxation stops, often at its first step in the second functional, once it is predicted to gain under 4 meV more in the first or 8 meV in the second, and that gain is counted. One that runs out of steps may have up to 50 meV left. The size correction (after Kumagai and Oba) uses a static permittivity of 7.2 to 7.6 by axis.", "O₂ is taken as no richer than at 1000 K and 1 bar, and all else is at 0 K.", "The remaining notes are on the crystal's structure and ground state.", "The gap in r²SCAN is typically 20 to 30% too narrow, by our tests."], "caution": "Some of these results are doubtful; see the notes after them.", "structure": {"cell": {"a": 6.614, "c": 9.902}, "sites": [["Sr", "2a", 0, 0, 0], ["Sn", "2c", "1/3", "2/3", 0], ["Si", "6k", 0.4379, 0.0497, 0.25], ["O", "6k", 0.4157, 0.2852, 0.25], ["O", "12l", 0.0873, 0.3969, 0.1135]], "relaxed_in": "r²SCAN", "starting_structure": "a guess, made by putting other elements into another crystal's structure, and relaxing or resizing it with learned potentials"}, "values": {"host_band_gap_eV": 5.73, "stable_charges": [0], "further_charges_may_be_stable": true, "transition_levels": [], "formation_energy_with_fermi_level_at_valence_band_top_eV": {"0": 1.01}, "formation_energy_with_fermi_level_in_mid_gap_eV": 1.01, "growth_for_these_energies": {"favours_the_defect": "most", "chemical_potentials_from_elements_at_0_K_eV": {"Sn": 0.0, "Sr": -4.61}, "in_equilibrium_with": ["elemental Sn", "solid SiO₂ from the Materials Project", "solid SnO₂ from the Materials Project"]}, "opposite_growth": {"chemical_potentials_from_elements_at_0_K_eV": {"Sn": -3.53, "Sr": -6.19}, "in_equilibrium_with": ["O₂ gas at 1000 K and 1 bar", "solid SiO₂ from the Materials Project", "solid SrSiO₃ from the Materials Project"], "adds_to_formation_energy_eV": 1.96}}, "ground_state": {"method": "r²SCAN", "program": "our DFT code", "energy_above_hull_meV_per_atom": 0, "magnetic_order": "none"}, "notes_on_the_results": {"notes": ["Aligned by the mean electrostatic potential, HSE06's valence-band top lies 0.86 eV below r²SCAN's, and its conduction-band bottom 0.28 eV above r²SCAN's, whose gap is 4.59 eV with the supercell's settings. These values leave out spin–orbit coupling, which hardly changes the ground state's gap. Unless it is said below, a deep level stays put while those edges move, so its depth changes by that edge's shift.", "At a charge of +2, it has 6 O at 2.23 Å, where Sr had 6 O at 2.64 Å. At a charge of 0, it has 6 O at 2.55 to 2.66 Å, where Sr had 6 O at 2.64 Å. At a charge of −2, it has 4 O at 2.03 to 2.83 Å, where Sr had 6 O at 2.64 Å (of which 2 O are now 2.97 to 3.01 Å away), and lies 0.3 Å off the site, and 2 O atoms have moved 0.6 to 0.7 Å towards the defect's site.", "The following capture's numbers are only for information, and aren't settled, since the energy of one of its two charges isn't. At a charge of +2 the defect can capture an electron from the conduction-band bottom, which frees 4.34 eV. The atoms then move, by 4.2 amu^½ Å in mass-weighted distance, and give 1.54 eV to phonons, so the emission peaks at 2.80 eV. Of that relaxation, 0.38 eV is the correction for the cell's size, mostly for the ions' polarisation beyond it. The motion and its forces are only those within the cell. By the forces that set off that motion, the phonons' mean energy is 60 meV, and so the Huang–Rhys factor is 26. That makes the band 0.72 eV wide at half its height in the cold, and 0.79 eV at 300 K. The two states' parabolas cross 1.3 eV up, which is the classical barrier to capture without light. Any error in HSE06's gap passes into these energies. This capture is at the level (+2/+1), 1.39 eV above the valence-band top and 4.34 eV below the conduction-band bottom. That isn't among the levels above, since the state at a charge of +1 misses being stable by 0.07 eV where it comes nearest. In that state, with one unpaired electron and 38% of the atoms' spin on one Sn, it has 6 O at 2.43 Å, where Sr had 6 O at 2.64 Å.", "At a charge of +2, but for the move of the valence-band top to HSE06's, holes are bound hardly more deeply than in the perfect crystal, if at all, and may lie on the host. So that charge isn't counted. At a charge of −2, but for the move of the conduction-band bottom to HSE06's, electrons are bound hardly more deeply than in the perfect crystal, if at all, and may lie on the host. So that charge isn't counted. Whether a charge more positive than 0 is stable isn't known, since that turns on an energy that this method can't give. Whether a charge more negative than 0 is stable isn't known, since that turns on an energy that this method can't give.", "These numbers aren't settled, and are only for information. With the Fermi level at the valence-band top, the formation energy came out at −1.63 eV at a charge of +2, −0.24 eV at +1, 6.74 eV at −1 and 11.64 eV at −2. Counted from the valence-band top, the runs put the level (+2/0) at 1.32 eV and the level (0/−2) at 5.32 eV.", "Only the nearest neighbours are listed, so longer bonds may be left out. HSE06 often makes so wide a gap too narrow, by a few tenths of an eV or, in the widest, by over 2 eV, so levels may lie further from one edge or both than is given, and one just inside the true gap may be missed. The edges' error also passes into the formation energies of charged states, and of those with a shallow or localised carrier."], "on_the_method": {"known_error": "This sort of defect wasn't checked systematically, but donors' levels deeper than 0.1 eV were 0.4 eV from measured ones on average, and anion vacancies' 0.6 eV; formation energies were 0.5 eV off for Schottky and Frenkel pairs, nearly all in halides, and a like calculation of neutral oxygen vacancies was 0.8 eV off."}}, "run_times": {"this_property": ["Our DFT code, r²SCAN single point (28 atoms, 48 k-points): 28 s on 4 vCPUs (Intel Xeon).", "Our DFT code, HSE06 single point with band energies (28 atoms, 18 k-points, bands at 1 k-point): 35 s on 16 vCPUs (AMD EPYC).", "Our DFT code, r²SCAN single point with band energies (28 atoms, 75 k-points, bands at 4 k-points): 21 s on 4 vCPUs (Intel Xeon).", "Our DFT code, r²SCAN DFPT Γ-point phonons, permittivity and Born charges with their ground state (28 atoms, 48 k-points, further k-points of its own for the field's response): 81 s on 16 vCPUs (AMD EPYC).", "pydefect, finite-size charge corrections, 20 runs: 2 to 4 s each on 4 vCPUs (AMD EPYC), summing to 48 s.", "Its runs, timed or not, include those on the perfect crystal, and any on an element, but not those behind its hull of competing phases."]}}